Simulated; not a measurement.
{"formula": "Lu6WO12", "space_group": "R-3", "property": "vacancy", "of": {"defect": "W vacancy", "charge": 0}, "method": {"name": "r²SCAN supercell, relaxed in a fixed cell", "program": "dft", "known_error": "In 25 pure metals the vacancy's energy was 0.3 eV from the measured one on average and up to 1.1 eV off, and five vacancies other than O's in compounds with a gap were 0.2 to 1.1 eV too low; no alloy or metallic compound was checked, and of magnetic compounds only two oxides, whose O vacancies were 0.3 and 0.9 eV too high."}, "notes": ["It is in a supercell of 114 atoms that repeats every 11.5 Å.", "In the compound the chemical potential of W is at most its element's, and wherever it is lower, the vacancy costs less by as much.", "Only the neutral defect was calculated, though in a crystal with a gap a charged one may cost less.", "The values leave out spin–orbit coupling.", "The remaining notes are on the crystal's structure and ground state.", "In a wide-gap oxide of Ti, V, Nb, Ta, Mo or W, the gap in r²SCAN is typically 0 to 15% below the measured edge of absorption, by our tests.", "With spin–orbit coupling a gap in r²SCAN is usually too narrow, so it needn't be nearer the real one than the gap without."], "caution": "Some of these results are doubtful; see the notes after them.", "values": {"formation_energy_with_its_atom_put_in_its_element_eV": 15.81, "the_same_with_no_atom_moved_eV": 19.16, "element_as": "bcc W (space group Im-3m)", "change_of_net_moment_muB": 2.0}, "structure": {"cell": {"a": 9.601, "c": 9.118}, "sites": [["Lu", "18f", 0.0395, 0.2535, 0.6422], ["W", "3a", 0, 0, 0], ["O", "18f", 0.0301, 0.2209, 0.3981], ["O", "18f", 0.0338, 0.1836, 0.8852]], "relaxed_in": "r²SCAN", "starting_structure": "a calculated one from the Alexandria database"}, "ground_state": {"method": "r²SCAN", "program": "dft", "energy_above_hull_meV_per_atom": 0, "magnetic_order": "none"}, "notes_on_the_results": {"notes": ["Those differ slightly, which adds to the error of any difference between the runs, and can by itself fail a check.", "Relaxing moves the nearest atoms: 6 O by between 0.91 Å inwards and 0.47 Å outwards. That counts only the distance from the site, and the whole move is up to 1.79 Å. The distances that shorten by 0.4 Å or more, to under 3.6 Å, are 2 Lu–O from 2.68 to 2.22 Å, 2 O–O from 2.81 to 1.36 Å, 2 Lu–O from 4.05 to 3.22 Å, 1 Lu–O from 4.07 to 3.43 Å, 1 Lu–O from 5.04 to 3.53 Å, 1 Lu–O from 5.20 to 3.58 Å and 3 more, which may include new bonds.", "The crystal's gap in r²SCAN is 3.05 eV, and the vacancy leaves 2.0 empty states in it, about 0.7 eV above the valence band. Its filled levels lie up to about 0.2 eV above the valence band.", "Many real oxides, nitrides and halides trap a hole on one or two anions beside a cation's vacancy, and a functional without exact exchange tends to spread it. So such a vacancy's empty levels may lie much deeper in the gap, and nothing here shows that it is a shallow acceptor.", "A learned potential (PET-OMat) gave DFT its first guess. It also pushed the atoms around this vacancy to look for other minima, and the lowest that it reached in that way led DFT to the form that counts. Such a search can miss a still lower one. Six further starting structures for DFT had a new bond or two between the vacancy's anions, or one anion moved into the empty site. Those gave no clearly lower form. Also relaxed: the same site from a starting structure with bonded anions, 0.22 eV higher (its largest move is O's 1.68 Å, its shortest new contact is O–O at 1.36 Å and its highest filled level lies about 0.3 eV above the valence band); the same site from a starting structure with bonded anions, 0.31 eV higher (its largest move is O's 1.65 Å, its shortest new contact is O–O at 1.33 Å and its highest filled level lies about 0.6 eV above the valence band); the same site from a starting structure with bonded anions, 0.45 eV higher (its largest move is O's 1.19 Å, its shortest new contact is O–O at 1.36 Å and its highest filled level lies about 0.4 eV above the valence band); the same site from a starting structure with bonded anions, 0.66 eV higher; the same site from the undistorted crystal, 1.46 eV higher; the same site from a starting structure with bonded anions, 1.47 eV higher."]}, "run_times": {"this_property": ["The learned potential PET-OMat, relaxations of a supercell with a vacancy (113 atoms, 1 defect position): 92 s on 16 vCPUs (Intel Xeon).", "r²SCAN relaxation in a fixed cell, 16 runs (4 k-points): from 38 s (114 atoms, 6 steps) to 10 min (113 atoms, spin-polarised, 13 steps) on 16 vCPUs, summing to 58 min.", "r²SCAN single point, 26 runs (113 atoms, spin-polarised): from 59 s (4 k-points) to 8.7 min (12 k-points) on 16 vCPUs, summing to 62 min.", "r²SCAN single point, 2 runs (19 atoms): 17 s (24 k-points) and 37 s (72 k-points) on 4 vCPUs (Intel Xeon).", "r²SCAN single point (113 atoms, 4 k-points, spin-polarised): 4.3 min on 16 vCPUs (AMD EPYC).", "Together these used 34 vCPU-hours.", "Its runs, timed or not, include those on the perfect crystal, but not any shared ones behind its element's energy."]}}